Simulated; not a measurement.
{"formula": "Ba6RhPt", "space_group": "R-3", "property": "Bader charges", "method": {"name": "r²SCAN, with Bader's analysis of the density", "program": "our DFT code", "known_error": "In our tests on over 100 crystals, our DFT code's and VASP's mean charges of an element differed by 0.01 e in the median, and by about 0.3 e at most, in perchlorates, where our DFT code's match a calculation with all the electrons."}, "notes": ["A Bader charge is not an oxidation state: in a salt it's usually smaller, and in an alloy it also counts how the atoms share the space.", "Our own script averages the atoms' charges, and gives any maximum of the density on a bond between two like atoms of a non-metal or metalloid to those atoms.", "Electrons between the atoms, as in an electride, count as an atom's unless the density has a maximum there.", "The values leave out spin–orbit coupling.", "The remaining notes are on the crystal's structure and ground state.", "r²SCAN can give a metal moments that are too large, or that the real one lacks, and can choose the wrong order."], "caution": "The crystal's structure or ground state is in some doubt; see the notes after the results.", "values": {"mean_charges_e": {"Ba": 0.72, "Rh": -2.2, "Pt": -2.09}, "mean_basin_volumes_Å3": {"Ba": 46.9, "Rh": 52.4, "Pt": 52.7}}, "structure": {"cell": {"a": 7.757, "c": 22.267}, "sites": [["Ba", "18f", 0.0039, 0.352, 0.7488], ["Rh", "3a", 0, 0, 0], ["Pt", "3b", 0, 0, 0.5]], "relaxed_in": "r²SCAN", "starting_structure": "a calculated one from the Alexandria database"}, "ground_state": {"method": "r²SCAN", "program": "our DFT code", "energy_above_hull_meV_per_atom": 28, "magnetic_order": "ferromagnetic", "kind_of_order_is_decided_in_this_method": false}, "notes_on_the_results": {"notes": ["The remaining notes are on the crystal's structure and ground state.", "The magnetic order is undecided, since a rougher run with opposed spins, which are slight within the atomic spheres, ended near or below parallel spins and wasn't followed up."]}, "run_times": {"this_property": ["Our DFT code, r²SCAN single point with Bader charges, 2 runs (8 atoms, 245 k-points, spin-polarised): 65 s to 2.5 min each on 16 vCPUs (AMD EPYC)."]}}